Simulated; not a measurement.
{"formula": "Ba2CaSnS4", "space_group": "P2/m", "property": "band gap", "method": {"name": "HSE06, without phonons or spin–orbit coupling, but for the values that name the coupling", "program": "dft", "known_error": "In our tests on 150 semiconductors to which it gave 1 to 4 eV, HSE06 missed the measured gap by 0.3 eV on average, and was up to about 1 eV too narrow in ionic ones."}, "notes": ["The change that spin–orbit coupling makes to the gap is from HSE06 made self-consistent with it.", "Coordinates of k are in the reciprocal axes of the conventional cell."], "structure": {"cell": {"a": 7.408, "b": 4.292, "c": 7.477, "beta": 109.38}, "sites": [["Ba", "1a", 0, 0, 0], ["Ba", "1f", 0, 0.5, 0.5], ["Ca", "1e", 0.5, 0.5, 0], ["Sn", "1g", 0.5, 0, 0.5], ["S", "2m", 0.2748, 0, 0.7629], ["S", "2n", 0.2722, 0.5, 0.2517]], "relaxed_in": "r²SCAN+rVV10", "starting_structure": "a calculated one from the Alexandria database"}, "values": {"band_gap_eV": 2.13, "gap_type": "indirect", "valence_top_at": "zone-boundary point k = (0.5, 0.5, 0)", "conduction_bottom_at": "Γ", "least_direct_gap_eV": 2.53, "least_direct_gap_at": "zone-boundary point k = (0.5, 0, 0)", "band_gap_with_spin_orbit_eV": 2.13, "least_direct_gap_with_spin_orbit_eV": 2.5}, "ground_state": {"method": "r²SCAN+rVV10", "program": "dft", "energy_above_hull_meV_per_atom": 99, "band_gap_eV": 1.62, "band_gap_with_spin_orbit_eV": 1.61, "magnetic_order": "none"}, "run_times": {"this_property": ["HSE06 single point with band energies (8 atoms, 48 k-points, bands at 7 k-points): 16 s on 16 vCPUs (AMD EPYC).", "HSE06 single point (8 atoms, 16 k-points): 12 s on 16 vCPUs (AMD EPYC).", "HSE06+SOC single point (8 atoms, 16 k-points): 36 s on 16 vCPUs (AMD EPYC).", "Together these used 17 vCPU-minutes."]}}